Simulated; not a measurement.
{"formula": "AsP3", "space_group": "Cm", "property": "Seebeck coefficient against doping and temperature", "of": {"carriers": "holes"}, "method": {"name": "Boltzmann equation at a constant relaxation time, on HSE06's bands with spin–orbit coupling, as our own script fitted them to its levels and r²SCAN's", "program": "The DFT code and BoltzTraP2 26.3.1", "known_error": "In our tests on 16 doped crystals with gaps under 1 eV in r²SCAN, it missed 66 measured coefficients by 20 μV/K in the median, and nine in ten by under 70."}, "notes": ["BoltzTraP2 interpolated the bands from 636 k-points that symmetry leaves distinct, and misses further points near the edges by about 1 meV.", "The undoped values hang on the gap, and the coefficient above all on the assumption that electrons and holes have the same relaxation time. At 300 K they hold only for a perfect crystal, since a real one's defects can outnumber so few carriers. At 300 K the coefficient can be tens of μV/K off, since the sums count no state over 18 kT from the Fermi level.", "Each mass is that of one parabolic band with as many holes and the same conductivity or Seebeck coefficient. Those are of the holes alone, and count the undoped crystal's own among them.", "The values without an axis are for grains of all orientations side by side. In so low a symmetry the axes are the conductivity's principal ones, which are found anew at each doping and temperature.", "While one sign of carrier conducts, the coefficient depends on how the relaxation time changes with energy, and not on its length. The second set of values has scattering in proportion to the density of states, which in doped crystals missed measurements by more, nearly always falling short, and sometimes had the wrong sign.", "The highest power factor is sought among the dopings of 10¹⁷ to 10²¹ per cm³ that give the coefficient the carriers' own sign, and leave the Fermi level within 0.5 eV of the gap.", "Doping only moves the Fermi level in the static crystal's bands, which is crude at 10²¹ per cm³. Phonon drag and polarons are left out, and whether the crystal can be so doped or so heated isn't calculated."], "caution": "Some of these results are doubtful; see the notes after them.", "values": {"net_doping_per_cm3": [1e+18, 1e+19, 1e+20, 1e+21], "seebeck_coefficient_microvolt_per_K": {"300 K": [510, 312, 128, 24], "600 K": [348, 383, 193, 48], "900 K": [-110, 221, 232, 70]}, "seebeck_coefficient_with_scattering_by_density_of_states_microvolt_per_K": {"300 K": [479, 284, 108, 17], "600 K": [334, 358, 171, 34], "900 K": [-27, 243, 208, 51]}, "seebeck_coefficient_by_axis_microvolt_per_K": {"best conducting": {"300 K": [506, 309, 124, 21], "600 K": [519, 380, 188, 42], "900 K": [265, 365, 226, 62]}, "second": {"300 K": [539, 342, 152, 33], "600 K": [-135, 401, 224, 64], "900 K": [-413, -122, 256, 91]}, "third": {"300 K": [536, 338, 151, 33], "600 K": [-122, 401, 224, 64], "900 K": [-401, -106, 256, 92]}}, "conductivity_over_relaxation_time_1e18_per_ohm_m_s": {"300 K": [0.058, 0.58, 5.7, 50], "600 K": [0.076, 0.56, 5.5, 50], "900 K": [0.62, 0.78, 5.4, 49]}, "conductivity_over_relaxation_time_by_axis_1e18_per_ohm_m_s": {"best conducting": {"300 K": [0.15, 1.5, 15, 110], "600 K": [0.17, 1.4, 14, 110], "900 K": [0.82, 1.6, 13, 110]}, "second": {"300 K": [0.01, 0.1, 1.2, 19], "600 K": [0.031, 0.13, 1.4, 20], "900 K": [0.53, 0.36, 1.5, 20]}, "third": {"300 K": [0.01, 0.1, 1.2, 19], "600 K": [0.029, 0.13, 1.3, 19], "900 K": [0.5, 0.34, 1.5, 19]}}, "undoped_seebeck_coefficient_microvolt_per_K": {"300 K": -314, "600 K": -200, "900 K": -159}, "undoped_seebeck_coefficient_with_scattering_by_density_of_states_microvolt_per_K": {"300 K": -488, "600 K": -168, "900 K": -71}, "undoped_seebeck_coefficient_by_axis_microvolt_per_K": {"best conducting": {"300 K": 564, "600 K": 316, "900 K": 230}, "second": {"300 K": -964, "600 K": -562, "900 K": -429}, "third": {"300 K": -954, "600 K": -558, "900 K": -418}}, "undoped_conductivity_over_relaxation_time_1e18_per_ohm_m_s": {"300 K": 9.8e-05, "600 K": 0.059, "900 K": 0.63}, "undoped_conductivity_over_relaxation_time_by_axis_1e18_per_ohm_m_s": {"best conducting": {"300 K": 0.00012, "600 K": 0.073, "900 K": 0.77}, "second": {"300 K": 8.8e-05, "600 K": 0.054, "900 K": 0.58}, "third": {"300 K": 8.2e-05, "600 K": 0.051, "900 K": 0.55}}, "undoped_carriers_of_each_sign_per_cm3": {"300 K": 590000000000000.0, "600 K": 3.7e+17, "900 K": 4.2e+18}, "fermi_level_below_the_valence_band_top_eV": {"300 K": [-0.09, -0.03, 0.05, 0.36], "600 K": [-0.23, -0.11, 0.03, 0.36], "900 K": [-0.27, -0.2, -0.02, 0.35]}, "conductivity_mass_in_electron_masses": {"300 K": [0.48, 0.49, 0.5, 0.56], "600 K": [0.5, 0.5, 0.51, 0.56], "900 K": [0.52, 0.52, 0.52, 0.57]}, "seebeck_mass_in_electron_masses": {"300 K": [1.1, 1.1, 1.1, 0.8], "600 K": [1.0, 1.0, 0.98, 0.8], "900 K": [0.95, 0.95, 0.93, 0.8]}, "highest_power_factor_over_relaxation_time_1e10_W_per_m_K2_s": {"300 K": 9.5, "600 K": 22, "900 K": 34}, "doping_at_that_power_factor_per_cm3": {"300 K": 7e+19, "600 K": 2e+20, "900 K": 3e+20}, "seebeck_coefficient_at_that_power_factor_microvolt_per_K": {"300 K": 153, "600 K": 157, "900 K": 155}, "gap_of_these_bands_eV": 0.55}, "structure": {"cell": {"a": 10.968, "b": 3.35, "c": 5.804, "beta": 121.92}, "sites": [["As", "2a", 0, 0, 0], ["P", "2a", 0.1423, 0, 0.8021], ["P", "2a", 0.5143, 0, 0.5098], ["P", "2a", 0.6437, 0, 0.3128]], "relaxed_in": "r²SCAN+rVV10", "starting_structure": "a calculated one from the Alexandria database"}, "ground_state": {"method": "r²SCAN+rVV10", "program": "dft", "energy_above_hull_meV_per_atom": 61, "magnetic_order": "none"}, "notes_on_the_results": {"notes": ["The bands are r²SCAN's, corrected by a fit to HSE06's own levels at 73 k-points. Near the edges the fit misses a point that is left out of it by about 2 meV, on average.", "The bands have a gap of 0.55 eV, against a gap of 0.16 eV in r²SCAN with spin–orbit coupling.", "Within 0.3 eV of their top, the valence bands have maxima at the zone-boundary point k = (1, 0, 0) (one valley). Here k is in the reciprocal axes of the conventional cell. Valleys with a barrier of under 15 meV between them count as one.", "The undoped crystal's own electrons and holes change the coefficient by 10 μV/K or more up to 10¹⁸ per cm³ at 600 K and up to 10¹⁹ at 900 K, and the second set's often at heavier doping and lower temperature too. Those values, of which some even have their sign reversed, hang on the gap, and on giving electrons and holes the same relaxation time.", "The remaining notes are on the crystal's structure and ground state.", "In r²SCAN+rVV10, a gap as narrow as this crystal's is often half the real one, or less."]}, "run_times": {"this_property": ["r²SCAN single point, 2 runs (4 atoms): 5 s (108 k-points) and 9 s (432 k-points) on 4 vCPUs (AMD EPYC).", "r²SCAN single point with band energies, 5 runs (4 atoms, 270 k-points): from 7 s (bands at 20 k-points) to 16 s (bands at 387 k-points) on 4 vCPUs (AMD EPYC), summing to 47 s.", "r²SCAN+SOC single point with band energies, 4 runs (4 atoms, 225 k-points): from 7 s (bands at 25 k-points) to 21 s (bands at 259 k-points) on 16 vCPUs (AMD EPYC), summing to 53 s.", "r²SCAN+SOC single point with band energies, 2 runs (4 atoms, 225 k-points): 8 s (bands at 10 k-points) and 12 s (bands at 11 k-points) on 4 vCPUs (AMD EPYC).", "Gaussian-process model of a hybrid's correction to the bands, 3 runs: 1 to 2 s each on 4 vCPUs (Intel Xeon), summing to 5 s.", "HSE06+SOC single point with band energies, 2 runs (4 atoms, 72 k-points, light settings): 30 s (bands at 20 k-points) and 58 s (bands at 28 k-points) on 16 vCPUs.", "BoltzTraP2, band interpolation and Boltzmann transport (4 atoms, 6 bands, 636 irreducible k-points): 9 s on 4 vCPUs (Intel Xeon).", "BoltzTraP2, band interpolation and search for valleys (4 atoms, 6 bands, 636 irreducible k-points): 6 s on 4 vCPUs (Intel Xeon).", "Together these used 44 vCPU-minutes."]}}